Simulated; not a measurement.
{"formula": "Y2Ru2O7", "space_group": "Fd-3m", "property": "lattice thermal conductivity", "of": {"temperature_K": 300}, "method": {"name": "the phonons' Boltzmann equation with three-phonon, four-phonon and isotope scattering but none by spins, and wave-like tunnelling between branches, on forces from r²SCAN", "program": "The DFT code, phono3py 4.13 and FourPhonon 1.3, with our own scripts for the force constants", "known_error": "In our test of r²SCAN near 300 K on 44 crystals that are bonded in three dimensions, it lay typically 13% above single crystals' measured values and 50% above polycrystals', and one in ten was off by a factor of 2. None of those was a metal or a magnet, or held hydrogen."}, "notes": ["The crystal is taken as perfectly ordered, and any mixing of its elements on one kind of site, as in a solid solution, would usually lower the conductivity, and greatly if their masses differ widely.", "The conductivity is a mean over directions, for the perfect lattice as it is at 0 K, whether or not that survives to this temperature.", "The force constants were fitted to the forces in 18 randomly displaced supercells, without the long-range forces of Born charges, for which the crystal's gap in r²SCAN is too narrow.", "The strongest bonds set the cubic forces' share, which says little of a loosely held atom.", "The carriers' medians are weighted by the heat that each mode carries, and that of the free path needn't be the product of the other two. These medians follow whichever modes still carry the heat, so more scattering can raise them.", "Branches are counted from the lowest at each wavevector.", "The phonons' mesh has 343 wavevectors, and a listed mode's share of the heat is that of all its equivalent wavevectors together. The modes nearest Γ also stand for the longer waves that the mesh misses, so their shares, and those of the lowest frequencies, depend on the mesh.", "Tunnelling between branches is in the conductivity, and is left out of the shares of the heat and of the medians. Tunnelling isn't calculated again for any figure in grains, with one isotope or without four-phonon scattering.", "The grains' walls are taken to scatter every phonon.", "The heat capacity and the diffusivity too are the vibrations' alone.", "Wavevectors q are in the reciprocal axes of the conventional cell.", "The remaining notes are on the crystal's structure and ground state.", "r²SCAN can choose the wrong magnetic order, or give one to a crystal that really has none."], "caution": "The crystal's structure or ground state is in some doubt; see the notes after the results.", "values": {"conductivity_W_per_m_K": 6.7, "isotopically_pure_conductivity_W_per_m_K": 6.7, "conductivity_in_100_nm_grains_W_per_m_K": 3.6, "lattice_thermal_diffusivity_mm2_per_s": 2.5, "isochoric_heat_capacity_MJ_per_m3_K": 2.7, "heat_carriers": {"median_free_path_nm": 110, "median_speed_km_per_s": 3.7, "median_lifetime_ps": 24, "percent_of_heat_capacity_that_carries_half_the_heat": 0.24}, "frequency_below_which_heat_is_carried_cm-1": {"50%": 59, "90%": 160}, "percent_of_heat_by_frequency_cm-1": {"0 to 50": 34, "50 to 75": 39, "75 to 100": 7, "100 to 125": 6, "125 to 150": 4, "150 to 175": 2, "175 to 200": 1, "200 to 225": 1, "225 to 250": 1, "over 250": 5}, "percent_of_heat_by_branch": {"1": 30, "2": 24, "3": 24, "4": 0, "5": 1, "6": 5, "7 to 66": 15}, "modes_that_carry_the_most_heat": [{"branch": 3, "at": "q = (1/7, 1/7, 1/7)", "equivalent_wavevectors": 8, "frequency_cm-1": 60, "speed_km_per_s": 7.1, "lifetime_ps": 24, "percent_of_heat": 12.8}, {"branch": 2, "at": "q = (1/7, 1/7, 1/7)", "equivalent_wavevectors": 8, "frequency_cm-1": 31, "speed_km_per_s": 3.8, "lifetime_ps": 74, "percent_of_heat": 11.2}, {"branch": 1, "at": "q = (1/7, 1/7, 1/7)", "equivalent_wavevectors": 8, "frequency_cm-1": 31, "speed_km_per_s": 3.8, "lifetime_ps": 74, "percent_of_heat": 11.2}, {"branch": 3, "at": "q = (2/7, 0, 0)", "equivalent_wavevectors": 6, "frequency_cm-1": 68, "speed_km_per_s": 7.0, "lifetime_ps": 29, "percent_of_heat": 10.6}, {"branch": 1, "at": "q = (2/7, 2/7, 0)", "equivalent_wavevectors": 12, "frequency_cm-1": 50, "speed_km_per_s": 3.5, "lifetime_ps": 43, "percent_of_heat": 6.3}, {"branch": 6, "at": "q = (3/7, 1/7, 1/7)", "equivalent_wavevectors": 24, "frequency_cm-1": 109, "speed_km_per_s": 6.0, "lifetime_ps": 5.2, "percent_of_heat": 4.2}, {"branch": 1, "at": "q = (3/7, 1/7, 1/7)", "equivalent_wavevectors": 24, "frequency_cm-1": 58, "speed_km_per_s": 3.4, "lifetime_ps": 15, "percent_of_heat": 4.1}, {"branch": 2, "at": "q = (3/7, 1/7, 1/7)", "equivalent_wavevectors": 24, "frequency_cm-1": 59, "speed_km_per_s": 3.4, "lifetime_ps": 12, "percent_of_heat": 3.2}], "heat_capacity_weighted_anharmonic_linewidth_percent_of_frequency": 2.8, "cubic_forces_at_classical_thermal_displacements_percent_of_harmonic": 14, "four_phonon_percent_of_heat_carrying_phonons_scattering": 5, "tunnelling_percent_of_conductivity": 7}, "structure": {"origin_choice": 2, "cell": {"a": 10.149}, "sites": [["Y", "16c", 0, 0, 0], ["Ru", "16d", 0.5, 0.5, 0.5], ["O", "8a", 0.125, 0.125, 0.125], ["O", "48f", 0.4138, 0.125, 0.125]], "relaxed_in": "r²SCAN", "starting_structure": "a calculated one from the Materials Project"}, "ground_state": {"method": "r²SCAN", "program": "dft", "energy_above_hull_meV_per_atom": 0, "magnetic_order": "antiferromagnetic", "kind_of_order_is_decided_in_this_method": false}, "notes_on_the_results": {"notes": ["The forces are those of its antiferromagnetic order at 0 K. Its spins then have less symmetry than the crystal, so the fit averages the force constants over their domains, and misses the harmonic forces by 4.7%. Heat that the spins carry is left out, and so is their scattering of phonons. In our test at 300 K, MnF₂, MnO and MnTe, and NiO and Fe₂O₃ with a U, came out at 0.7 to 1.4 times their measured conductivities, but Cr₂O₃ at 3.4 times.", "The conductivity would be 6% higher without four-phonon scattering, and unchanged in the relaxation-time approximation.", "Our own correction for the longest sound waves, which phono3py's mesh samples poorly, gives 22% of the conductivity.", "A separate calculation of its harmonic spectrum, by frozen waves, found no imaginary mode at its own wavevectors.", "The remaining notes are on the crystal's structure and ground state.", "The magnetic order is undecided, since the states that were compared may fill their orbitals differently.", "In its magnetic order, a distortion shifts atoms by up to 0.02 Å, which is averaged out in the structure that is given.", "Without a U, the gap in r²SCAN of a compound with moments on an open d shell can be several times too narrow.", "The ground state leaves out spin–orbit coupling, which is strong on Ru, and can change or remove the moments, and with them the order and any gap."]}, "run_times": {"this_property": ["Drawing of randomly displaced supercells: 2 s on 4 vCPUs (AMD EPYC).", "r²SCAN single point, 20 runs (spin-polarised): from 2.7 min (132 atoms, 4 k-points) to 66 min (220 atoms, 6 k-points) on 16 vCPUs, summing to 8.2 h.", "r²SCAN single point, 2 runs (220 atoms, 12 k-points, spin-polarised): 23 to 40 min each on 32 vCPUs.", "phono3py and FourPhonon, phonon Boltzmann transport with three-phonon scattering and randomly sampled four-phonon processes, after a fit of force constants to given forces (22 atoms, 343 three-phonon q-points): 89 s on 16 vCPUs (AMD EPYC).", "Together these used 166 vCPU-hours."]}}